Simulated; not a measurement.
{"formula": "NiSi", "space_group": "Pnma", "property": "the elastic constants, and the bulk, shear and Young's moduli", "method": {"name": "small strains, starting from the crystal as relaxed in vdW-DF-cx", "program": "VASP 6.6.1", "run_in": "vdW-DF-cx", "as_run": ["VASP strained the relaxed crystal, in vdW-DF-cx."], "in_general": "The cell is strained slightly along each independent direction, its atoms are relaxed, and the elastic constants are read from the stresses, in the ground state's own method and magnetic order. The moduli are Hill's means for a dense polycrystal at 0 K. They say how a perfect crystal gives at first, and nothing of when it yields or breaks. Our DFT code, VASP or ABINIT gives the forces and stresses, and our own scripts fit the constants to them. Outside our DFT code they also relax the atoms, and they correct VASP's stress for its cutoff."}, "notes": ["VASP strained the relaxed crystal, in vdW-DF-cx."], "caution": "Some of these results are doubtful; see the notes after them.", "structure": {"cell": {"a": 5.144, "b": 3.347, "c": 5.553}, "sites": [["Ni", "4c", 0.0088, 0.25, 0.1874], ["Si", "4c", 0.1795, 0.25, 0.5852]], "relaxed_in": "vdW-DF-cx", "starting_structure": "a measured one from the Crystallography Open Database"}, "values": {"bulk_modulus_in_GPa": 178, "shear_modulus_in_GPa": 84, "Young's_modulus_in_GPa": 218}, "notes_on_the_results": {"notes": ["Elastic constants in GPa (atoms relaxed under strains of about 2%, x along a and y in the plane of a and b): C₁₁ = 282, C₁₂ = 175, C₁₃ = 100, C₂₂ = 232, C₂₃ = 155, C₃₃ = 243, C₄₄ = 114, C₅₅ = 137, C₆₆ = 136.", "A polycrystal, by Hill's mean: bulk modulus 178 GPa, shear modulus 84.3 GPa, Young's modulus 218 GPa, Poisson's ratio 0.30. The crystal is so anisotropic that the mean is only a rough guide, since Reuss's and Voigt's bounds put the shear modulus between 69.4 and 99.2 GPa."]}, "run_times": {"this_calculation": ["The learned potential PET-OMat, finite-difference Hessian to precondition DFT's relaxation, 6 runs (8 atoms): 10 to 11 s each on 4 vCPUs (Intel Xeon), summing to 63 s.", "VASP, vdW-DF-cx relaxation in a fixed cell for the elastic constants, 6 runs (8 atoms, 3,120 k-points): from 16 min (2 steps) to 46 min (4 steps) on 16 vCPUs (AMD EPYC), summing to 3.2 h.", "Together these used 51 vCPU-hours."]}}